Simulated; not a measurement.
{"material": "amorphous B₁O₁.₀₉N₀.₂₇ on 4H-SiC", "family": "amorphous insulators on GaN and silicon carbide", "design": {"channel": "4H-SiC", "host": "B", "guest": null, "share": 0.1, "nitrogen": 0.2}, "what": "one periodic stack of amorphous B₁O₁.₀₉N₀.₂₇ and 4H-SiC(0001), with two interfaces", "formula": "B55C120H24N17O69Si120", "method": "Quenched from the melt with the learned potential PET-MAD, and partly relaxed in r²SCAN with the channel's inner planes held. The barriers use this stack's line-up, HSE06 edges for the channel, and dielectric-dependent PBE0 edges for the vibrating glass. The channel is two mirrored halves, whose backs are capped with hydrogen and face each other across a gap.", "check_against_measurements": {"summary": "Barriers for holes were compared with 18 photoemission values from three groups, mostly of simple oxides on GaN. A change of insulator within one group's values was 0.63 eV off, against 1.03 eV for predicting no change, but among the metal oxides alone it was hardly better than predicting no change. Barriers for electrons failed the same check (1.6 eV off, no better than no change), and oxynitrides, the interface's own dipole and the other properties are unchecked.", "properties": {"barrier for holes": {"bar": "missed, with an error in a change of 0.63 eV, where 0.5 was allowed and predicting no change gives 1.03", "least_change_taken_as_resolved": "0.65 eV"}}, "failed": {"barrier for electrons": "an error in a change of 1.63 eV, against a bar of 0.50 and 1.60 for predicting no change"}}, "known_limit": "Against 12 measured cases on GaN and SiC, ten of this method's conduction edges were within about 0.8 eV, as often high as low. MgO's was about 3 eV too low, and that of an oxide of Al and Ti 1.5 eV too high. So a change in the barrier for electrons between insulators was no better than predicting none.", "caveats": ["By our own rule, a cell is partly crystallised if its cations' strongest Bragg peak is over half a perfect crystal's. Glassy ones have 0.15 to 0.4 of it, and some lie between.", "The hybrid's gaps of these glasses can miss those of real films by about 2 eV either way. Silica's is 9.9 eV against a measured 8.9 (Afanas'ev and Stesmans, 2000), and MgO's barriers on GaN are 2.3 eV for holes and 0.1 for electrons, against a measured 1.2 and 2.8 (Supardan and colleagues, 2019)."], "quench_ps": 14.1, "partly_crystallised": false, "strongest_bragg_peak_of_the_cations": 0.175, "barriers_ev": {"electrons": 1.942, "holes": 3.288}, "r2scan_gap_at_one_k_point_ev": 0.39, "largest_force_left_ev_angstrom": 0.038, "structure_from_learned_potential": {"lattice_angstrom": [[9.228, 5.328, 0.0], [-9.228, 5.328, 0.0], [0.0, 0.0, 46.356]], "sites_fractional": [["Si", 0.9924, 0.501, 0.593], ["Si", 0.1715, 0.8339, 0.5887], ["Si", 0.0046, 0.9982, 0.5902], ["Si", 0.1582, 0.3303, 0.5911], ["Si", 0.3317, 0.6598, 0.5899], ["Si", 0.336, 0.1683, 0.59], ["Si", 0.4924, 0.4989, 0.5894], ["Si", 0.6651, 0.8279, 0.5912], ["Si", 0.4922, 0.9927, 0.5897], ["Si", 0.6583, 0.3306, 0.5918], ["Si", 0.8357, 0.678, 0.5902], ["Si", 0.8316, 0.1639, 0.5915], ["C", 0.1644, 0.6623, 0.5781], ["C", 0.3333, 0.0015, 0.5757], ["C", 0.1671, 0.1679, 0.5781], ["C", 0.3252, 0.4934, 0.5762], ["C", 0.4994, 0.8296, 0.5776], ["C", 0.4982, 0.3351, 0.5768], ["C", 0.6629, 0.6638, 0.5767], ["C", 0.8332, 0.9963, 0.5784], ["C", 0.663, 0.1633, 0.579], ["C", 0.8274, 0.5009, 0.5793], ["C", 0.0057, 0.8344, 0.5759], ["C", 0.9945, 0.3342, 0.5781], ["Si", 0.1657, 0.665, 0.5369], ["Si", 0.3332, 0.0005, 0.5359], ["Si", 0.1669, 0.1672, 0.5369], ["Si", 0.3313, 0.4983, 0.5362], ["Si", 0.5002, 0.8326, 0.5367], ["Si", 0.5, 0.3339, 0.5364], ["Si", 0.666, 0.6661, 0.5365], ["Si", 0.8331, 0.9992, 0.5371], ["Si", 0.6662, 0.1662, 0.5373], ["Si", 0.832, 0.4999, 0.5375], ["Si", 0.001, 0.8336, 0.536], ["Si", 0.9992, 0.3342, 0.5372], ["C", 0.1667, 0.5, 0.5234], ["C", 0.3333, 0.8333, 0.5234], ["C", 0.1667, 1.0, 0.5234], ["C", 0.3333, 0.3333, 0.5234], ["C", 0.5, 0.6667, 0.5234], ["C", 0.5, 0.1667, 0.5234], ["C", 0.6667, 0.5, 0.5234], ["C", 0.8333, 0.8333, 0.5234], ["C", 0.6667, 1.0, 0.5234], ["C", 0.8333, 0.3333, 0.5234], ["C", 0.0, 0.6667, 0.5234], ["C", 0.0, 0.1667, 0.5234], ["Si", 0.1667, 0.5, 0.4825], ["Si", 0.3333, 0.8333, 0.4825], ["Si", 0.1667, 1.0, 0.4825], ["Si", 0.3333, 0.3333, 0.4825], ["Si", 0.5, 0.6667, 0.4825], ["Si", 0.5, 0.1667, 0.4825], ["Si", 0.6667, 0.5, 0.4825], ["Si", 0.8333, 0.8333, 0.4825], ["Si", 0.6667, 1.0, 0.4825], ["Si", 0.8333, 0.3333, 0.4825], ["Si", 0.0, 0.6667, 0.4825], ["Si", 0.0, 0.1667, 0.4825], ["C", 0.1667, 0.6667, 0.4689], ["C", 0.3333, 0.0, 0.4689], ["C", 0.1667, 0.1667, 0.4689], ["C", 0.3333, 0.5, 0.4689], ["C", 0.5, 0.8333, 0.4689], ["C", 0.5, 0.3333, 0.4689], ["C", 0.6667, 0.6667, 0.4689], ["C", 0.8333, 0.0, 0.4689], ["C", 0.6667, 0.1667, 0.4689], ["C", 0.8333, 0.5, 0.4689], ["C", 0.0, 0.8333, 0.4689], ["C", 0.0, 0.3333, 0.4689], ["Si", 0.1667, 0.6667, 0.4282], ["Si", 0.3333, 0.0, 0.4282], ["Si", 0.1667, 0.1667, 0.4282], ["Si", 0.3333, 0.5, 0.4282], ["Si", 0.5, 0.8333, 0.4282], ["Si", 0.5, 0.3333, 0.4282], ["Si", 0.6667, 0.6667, 0.4282], ["Si", 0.8333, 0.0, 0.4282], ["Si", 0.6667, 0.1667, 0.4282], ["Si", 0.8333, 0.5, 0.4282], ["Si", 0.0, 0.8333, 0.4282], ["Si", 0.0, 0.3333, 0.4282], ["C", 1.0, 0.5, 0.4148], ["C", 0.1667, 0.8333, 0.4148], ["C", 0.0, 0.0, 0.4148], ["C", 0.1667, 0.3333, 0.4148], ["C", 0.3333, 0.6667, 0.4148], ["C", 0.3333, 0.1667, 0.4148], ["C", 0.5, 0.5, 0.4148], ["C", 0.6667, 0.8333, 0.4148], ["C", 0.5, 1.0, 0.4148], ["C", 0.6667, 0.3333, 0.4148], ["C", 0.8333, 0.6667, 0.4148], ["C", 0.8333, 0.1667, 0.4148], ["Si", 1.0, 0.5, 0.3739], ["Si", 0.1667, 0.8333, 0.3739], ["Si", 0.0, 0.0, 0.3739], ["Si", 0.1667, 0.3333, 0.3739], ["Si", 0.3333, 0.6667, 0.3739], ["Si", 0.3333, 0.1667, 0.3739], ["Si", 0.5, 0.5, 0.3739], ["Si", 0.6667, 0.8333, 0.3739], ["Si", 0.5, 1.0, 0.3739], ["Si", 0.6667, 0.3333, 0.3739], ["Si", 0.8333, 0.6667, 0.3739], ["Si", 0.8333, 0.1667, 0.3739], ["C", 0.1667, 0.6667, 0.3603], ["C", 0.3333, 0.0, 0.3603], ["C", 0.1667, 0.1667, 0.3603], ["C", 0.3333, 0.5, 0.3603], ["C", 0.5, 0.8333, 0.3603], ["C", 0.5, 0.3333, 0.3603], ["C", 0.6667, 0.6667, 0.3603], ["C", 0.8333, 0.0, 0.3603], ["C", 0.6667, 0.1667, 0.3603], ["C", 0.8333, 0.5, 0.3603], ["C", 0.0, 0.8333, 0.3603], ["C", 0.0, 0.3333, 0.3603], ["H", 0.1667, 0.6667, 0.3372], ["H", 0.3333, 0.0, 0.3372], ["H", 0.1667, 0.1667, 0.3372], ["H", 0.3333, 0.5, 0.3372], ["H", 0.5, 0.8333, 0.3372], ["H", 0.5, 0.3333, 0.3372], ["H", 0.6667, 0.6667, 0.3372], ["H", 0.8333, 0.0, 0.3372], ["H", 0.6667, 0.1667, 0.3372], ["H", 0.8333, 0.5, 0.3372], ["H", 0.0, 0.8333, 0.3372], ["H", 0.0, 0.3333, 0.3372], ["Si", 0.004, 0.5021, 0.0023], ["Si", 0.1633, 0.8363, 0.0005], ["Si", 0.0006, 0.9988, 1.0], ["Si", 0.171, 0.3358, 0.0001], ["Si", 0.3308, 0.6682, 0.9978], ["Si", 0.3364, 0.1686, 0.0003], ["Si", 0.4963, 0.5008, 0.0002], ["Si", 0.6721, 0.8412, 0.9965], ["Si", 0.5046, 0.0085, 0.9983], ["Si", 0.6734, 0.3432, 0.9999], ["Si", 0.8329, 0.6647, 0.0003], ["Si", 0.8413, 0.1758, 0.999], ["C", 0.17, 0.6728, 0.0134], ["C", 0.3348, 0.0015, 0.0131], ["C", 0.1681, 0.1672, 0.0132], ["C", 0.3336, 0.5051, 0.0138], ["C", 0.5017, 0.8368, 0.0103], ["C", 0.5021, 0.3364, 0.0133], ["C", 0.6661, 0.6699, 0.0115], ["C", 0.8355, 0.0026, 0.0125], ["C", 0.6693, 0.1727, 0.0127], ["C", 0.8369, 0.503, 0.015], ["C", 0.997, 0.8324, 0.0143], ["C", 0.007, 0.3375, 0.0144], ["Si", 0.1679, 0.6681, 0.0543], ["Si", 0.3339, 0.0004, 0.0541], ["Si", 0.1666, 0.1667, 0.0542], ["Si", 0.3331, 0.5014, 0.0543], ["Si", 0.5006, 0.8339, 0.053], ["Si", 0.5004, 0.3336, 0.0542], ["Si", 0.6666, 0.6679, 0.0535], ["Si", 0.8333, 1.0, 0.0536], ["Si", 0.667, 0.1678, 0.0537], ["Si", 0.8337, 0.5002, 0.055], ["Si", 0.9991, 0.8328, 0.0546], ["Si", 0.0012, 0.3335, 0.0545], ["C", 0.1667, 0.5, 0.0678], ["C", 0.3333, 0.8333, 0.0678], ["C", 0.1667, 1.0, 0.0678], ["C", 0.3333, 0.3333, 0.0678], ["C", 0.5, 0.6667, 0.0678], ["C", 0.5, 0.1667, 0.0678], ["C", 0.6667, 0.5, 0.0678], ["C", 0.8333, 0.8333, 0.0678], ["C", 0.6667, 1.0, 0.0678], ["C", 0.8333, 0.3333, 0.0678], ["C", 0.0, 0.6667, 0.0678], ["C", 0.0, 0.1667, 0.0678], ["Si", 0.1667, 0.5, 0.1086], ["Si", 0.3333, 0.8333, 0.1086], ["Si", 0.1667, 1.0, 0.1086], ["Si", 0.3333, 0.3333, 0.1086], ["Si", 0.5, 0.6667, 0.1086], ["Si", 0.5, 0.1667, 0.1086], ["Si", 0.6667, 0.5, 0.1086], ["Si", 0.8333, 0.8333, 0.1086], ["Si", 0.6667, 1.0, 0.1086], ["Si", 0.8333, 0.3333, 0.1086], ["Si", 0.0, 0.6667, 0.1086], ["Si", 0.0, 0.1667, 0.1086], ["C", 0.1667, 0.6667, 0.1222], ["C", 0.3333, 0.0, 0.1222], ["C", 0.1667, 0.1667, 0.1222], ["C", 0.3333, 0.5, 0.1222], ["C", 0.5, 0.8333, 0.1222], ["C", 0.5, 0.3333, 0.1222], ["C", 0.6667, 0.6667, 0.1222], ["C", 0.8333, 0.0, 0.1222], ["C", 0.6667, 0.1667, 0.1222], ["C", 0.8333, 0.5, 0.1222], ["C", 0.0, 0.8333, 0.1222], ["C", 0.0, 0.3333, 0.1222], ["Si", 0.1667, 0.6667, 0.163], ["Si", 0.3333, 0.0, 0.163], ["Si", 0.1667, 0.1667, 0.163], ["Si", 0.3333, 0.5, 0.163], ["Si", 0.5, 0.8333, 0.163], ["Si", 0.5, 0.3333, 0.163], ["Si", 0.6667, 0.6667, 0.163], ["Si", 0.8333, 0.0, 0.163], ["Si", 0.6667, 0.1667, 0.163], ["Si", 0.8333, 0.5, 0.163], ["Si", 0.0, 0.8333, 0.163], ["Si", 0.0, 0.3333, 0.163], ["C", 1.0, 0.5, 0.1764], ["C", 0.1667, 0.8333, 0.1764], ["C", 0.0, 0.0, 0.1764], ["C", 0.1667, 0.3333, 0.1764], ["C", 0.3333, 0.6667, 0.1764], ["C", 0.3333, 0.1667, 0.1764], ["C", 0.5, 0.5, 0.1764], ["C", 0.6667, 0.8333, 0.1764], ["C", 0.5, 1.0, 0.1764], ["C", 0.6667, 0.3333, 0.1764], ["C", 0.8333, 0.6667, 0.1764], ["C", 0.8333, 0.1667, 0.1764], ["Si", 1.0, 0.5, 0.2173], ["Si", 0.1667, 0.8333, 0.2173], ["Si", 0.0, 0.0, 0.2173], ["Si", 0.1667, 0.3333, 0.2173], ["Si", 0.3333, 0.6667, 0.2173], ["Si", 0.3333, 0.1667, 0.2173], ["Si", 0.5, 0.5, 0.2173], ["Si", 0.6667, 0.8333, 0.2173], ["Si", 0.5, 1.0, 0.2173], ["Si", 0.6667, 0.3333, 0.2173], ["Si", 0.8333, 0.6667, 0.2173], ["Si", 0.8333, 0.1667, 0.2173], ["C", 0.1667, 0.6667, 0.2309], ["C", 0.3333, 0.0, 0.2309], ["C", 0.1667, 0.1667, 0.2309], ["C", 0.3333, 0.5, 0.2309], ["C", 0.5, 0.8333, 0.2309], ["C", 0.5, 0.3333, 0.2309], ["C", 0.6667, 0.6667, 0.2309], ["C", 0.8333, 0.0, 0.2309], ["C", 0.6667, 0.1667, 0.2309], ["C", 0.8333, 0.5, 0.2309], ["C", 0.0, 0.8333, 0.2309], ["C", 0.0, 0.3333, 0.2309], ["H", 0.1667, 0.6667, 0.254], ["H", 0.3333, 0.0, 0.254], ["H", 0.1667, 0.1667, 0.254], ["H", 0.3333, 0.5, 0.254], ["H", 0.5, 0.8333, 0.254], ["H", 0.5, 0.3333, 0.254], ["H", 0.6667, 0.6667, 0.254], ["H", 0.8333, 0.0, 0.254], ["H", 0.6667, 0.1667, 0.254], ["H", 0.8333, 0.5, 0.254], ["H", 0.0, 0.8333, 0.254], ["H", 0.0, 0.3333, 0.254], ["B", 0.4626, 0.5685, 0.8217], ["O", 0.8591, 0.796, 0.8429], ["O", 0.3172, 0.6581, 0.962], ["O", 0.484, 0.1655, 0.667], ["B", 0.9161, 0.5063, 0.7755], ["B", 0.9705, 0.8673, 0.6398], ["O", 0.3391, 0.9938, 0.7704], ["O", 0.4556, 0.8173, 0.8826], ["B", 0.8295, 0.0245, 0.816], ["O", 0.3365, 0.2024, 0.8567], ["B", 0.169, 0.9272, 0.8374], ["O", 0.9886, 0.355, 0.8166], ["B", 0.4071, 0.4957, 0.9082], ["O", 0.2043, 0.5714, 0.8244], ["O", 0.0658, 0.2713, 0.7198], ["O", 0.6822, 0.1747, 0.9275], ["O", 0.0604, 0.5953, 0.7219], ["N", 0.8847, 0.6007, 0.6693], ["O", 0.8212, 0.0911, 0.7143], ["O", 0.0141, 0.9803, 0.9647], ["B", 0.6952, 0.0063, 0.6995], ["B", 0.3355, 0.3907, 0.9523], ["B", 0.6977, 0.052, 0.775], ["B", 0.5488, 0.1143, 0.9389], ["B", 0.3807, 0.0413, 0.6806], ["O", 0.0023, 0.8671, 0.6684], ["O", 0.4708, 0.5074, 0.6244], ["N", 0.7935, 0.0337, 0.921], ["O", 0.343, 0.1715, 0.9649], ["O", 0.3434, 0.2035, 0.7872], ["O", 0.4679, 0.4797, 0.9651], ["N", 0.9183, 0.049, 0.84], ["N", 0.8599, 0.1723, 0.6277], ["N", 0.0953, 0.9723, 0.8575], ["O", 0.3626, 0.1726, 0.6251], ["B", 0.8148, 0.1202, 0.6568], ["N", 0.3928, 0.4446, 0.8396], ["O", 0.1354, 0.5768, 0.9235], ["B", 0.0701, 0.5019, 0.8126], ["O", 0.6808, 0.85, 0.9609], ["B", 0.7347, 0.5649, 0.6728], ["O", 0.6322, 0.1232, 0.7636], ["O", 0.1931, 0.8381, 0.624], ["N", 0.832, 0.3513, 0.7781], ["O", 0.4746, 0.288, 0.7208], ["O", 0.4675, 0.4444, 0.7717], ["B", 0.3245, 0.5252, 0.6928], ["O", 0.6105, 0.5465, 0.729], ["N", 0.6021, 0.6416, 0.8365], ["B", 0.5675, 0.4252, 0.7121], ["O", 0.3268, 0.0446, 0.7068], ["B", 0.7048, 0.8916, 0.9323], ["O", 0.5148, 0.5207, 0.8874], ["O", 0.3152, 0.4056, 0.706], ["O", 0.0171, 0.5088, 0.9678], ["O", 0.3192, 0.9091, 0.6675], ["O", 0.971, 0.5068, 0.628], ["B", 0.3251, 0.105, 0.9383], ["O", 0.3413, 0.6421, 0.6248], ["O", 0.5955, 0.324, 0.7707], ["B", 0.342, 0.1698, 0.7178], ["N", 0.8626, 0.1944, 0.9644], ["B", 0.3242, 0.9016, 0.6384], ["O", 0.3979, 0.564, 0.6678], ["N", 0.4892, 0.9823, 0.8431], ["O", 0.2175, 0.1713, 0.7245], ["B", 0.5706, 0.1274, 0.8363], ["O", 0.4431, 0.1238, 0.9235], ["B", 0.2915, 0.0583, 0.7896], ["B", 0.7966, 0.0837, 0.8924], ["B", 0.544, 0.9424, 0.8687], ["O", 0.1872, 0.9795, 0.8095], ["B", 0.9707, 0.6444, 0.7304], ["O", 0.5071, 0.023, 0.9629], ["N", 0.1494, 0.2347, 0.8611], ["O", 0.6599, 0.687, 0.7707], ["B", 0.0059, 0.246, 0.6414], ["B", 0.4915, 0.2166, 0.6399], ["N", 0.8065, 0.1174, 0.7972], ["B", 0.8752, 0.2761, 0.7985], ["B", 0.4895, 0.7433, 0.9031], ["N", 0.9563, 0.2023, 0.6711], ["O", 0.0335, 0.5769, 0.7934], ["O", 0.69, 0.0232, 0.6699], ["O", 0.6948, 0.3812, 0.9647], ["B", 0.5161, 0.5314, 0.8588], ["O", 0.2671, 0.5985, 0.7059], ["O", 0.0299, 0.9969, 0.6255], ["B", 0.2682, 0.6103, 0.9344], ["B", 0.3496, 0.879, 0.8302], ["B", 0.7859, 0.1429, 0.9401], ["O", 0.5697, 0.9063, 0.7127], ["O", 0.8841, 0.5187, 0.9292], ["B", 0.3198, 0.6705, 0.8088], ["B", 0.9794, 0.5559, 0.6561], ["B", 0.5343, 0.8786, 0.7411], ["O", 0.6242, 0.3082, 0.6269], ["O", 0.6863, 0.0327, 0.8726], ["B", 0.189, 0.1222, 0.8625], ["N", 0.8518, 0.7409, 0.6247], ["O", 0.3956, 0.8295, 0.7497], ["B", 0.4021, 0.5713, 0.6391], ["B", 0.1089, 0.9444, 0.9528], ["O", 0.1356, 0.319, 0.6273], ["O", 0.8285, 0.641, 0.9649], ["B", 0.6808, 0.2651, 0.7711], ["O", 0.9245, 0.1989, 0.8814], ["B", 0.5784, 0.5568, 0.7569], ["N", 0.3431, 0.8134, 0.8022], ["N", 0.6461, 0.9094, 0.7636], ["B", 0.7262, 0.7325, 0.6395], ["O", 0.0983, 0.5727, 0.6709], ["O", 0.4561, 0.9654, 0.6244], ["O", 0.1868, 0.0167, 0.9284], ["O", 0.3425, 0.3686, 0.9229], ["O", 0.6276, 0.7882, 0.9112], ["B", 0.4676, 0.3173, 0.7767], ["B", 0.9973, 0.177, 0.8603], ["O", 0.6895, 0.6634, 0.6653], ["B", 0.1405, 0.593, 0.6994], ["O", 0.2282, 0.8461, 0.8456], ["B", 0.3587, 0.8774, 0.7743], ["B", 0.9554, 0.939, 0.8478], ["O", 0.203, 0.3419, 0.9648], ["B", 0.9574, 0.7437, 0.6845], ["B", 0.9527, 0.1899, 0.7018], ["O", 0.1487, 0.8504, 0.9651], ["O", 0.8921, 0.5871, 0.755], ["B", 0.2004, 0.2867, 0.7179], ["B", 0.675, 0.8135, 0.7791], ["B", 0.2947, 0.3077, 0.851], ["B", 0.7333, 0.7604, 0.8302], ["O", 0.4234, 0.6366, 0.8016], ["O", 0.7464, 0.8663, 0.8072], ["O", 0.6595, 0.8019, 0.627], ["N", 0.3719, 0.6067, 0.9131], ["O", 0.6406, 0.2518, 0.8275], ["O", 0.6354, 0.4422, 0.6863], ["B", 0.7983, 0.5105, 0.9527], ["O", 0.9628, 0.7488, 0.7139], ["B", 0.0123, 0.536, 0.9396]]}, "structure_after_r2scan": {"lattice_angstrom": [[9.228, 5.328, 0.0], [-9.228, 5.328, 0.0], [0.0, 0.0, 46.356]], "sites_fractional": [["Si", 0.9933, 0.4996, 0.5933], ["Si", 0.171, 0.8324, 0.5892], ["Si", 0.0038, 0.9967, 0.5907], ["Si", 0.1576, 0.3282, 0.5917], ["Si", 0.3315, 0.6588, 0.5902], ["Si", 0.3356, 0.1669, 0.5903], ["Si", 0.4918, 0.4971, 0.5898], ["Si", 0.6649, 0.8259, 0.592], ["Si", 0.4921, 0.9918, 0.5901], ["Si", 0.6584, 0.3298, 0.592], ["Si", 0.836, 0.6766, 0.5905], ["Si", 0.8307, 0.1628, 0.5922], ["C", 0.1643, 0.6615, 0.5783], ["C", 0.3327, 0.0002, 0.576], ["C", 0.1667, 0.1664, 0.5784], ["C", 0.3247, 0.492, 0.5766], ["C", 0.4996, 0.8288, 0.578], ["C", 0.4979, 0.334, 0.577], ["C", 0.6626, 0.6623, 0.5771], ["C", 0.8325, 0.9953, 0.5789], ["C", 0.6627, 0.1626, 0.5792], ["C", 0.8281, 0.4999, 0.5796], ["C", 0.0056, 0.8335, 0.5762], ["C", 0.9944, 0.3327, 0.5785], ["Si", 0.1658, 0.6649, 0.537], ["Si", 0.3331, 0.0003, 0.5361], ["Si", 0.167, 0.1669, 0.537], ["Si", 0.3311, 0.4979, 0.5364], ["Si", 0.5005, 0.8325, 0.5369], ["Si", 0.4999, 0.3339, 0.5366], ["Si", 0.6659, 0.6657, 0.5367], ["Si", 0.8329, 0.9987, 0.5374], ["Si", 0.6661, 0.166, 0.5374], ["Si", 0.832, 0.4997, 0.5376], ["Si", 0.0013, 0.8335, 0.5362], ["Si", 0.9992, 0.3339, 0.5374], ["C", 0.1667, 0.5, 0.5234], ["C", 0.3333, 0.8333, 0.5234], ["C", 0.1667, 1.0, 0.5234], ["C", 0.3333, 0.3333, 0.5234], ["C", 0.5, 0.6667, 0.5234], ["C", 0.5, 0.1667, 0.5234], ["C", 0.6667, 0.5, 0.5234], ["C", 0.8333, 0.8333, 0.5234], ["C", 0.6667, 1.0, 0.5234], ["C", 0.8333, 0.3333, 0.5234], ["C", 0.0, 0.6667, 0.5234], ["C", 0.0, 0.1667, 0.5234], ["Si", 0.1667, 0.5, 0.4825], ["Si", 0.3333, 0.8333, 0.4825], ["Si", 0.1667, 1.0, 0.4825], ["Si", 0.3333, 0.3333, 0.4825], ["Si", 0.5, 0.6667, 0.4825], ["Si", 0.5, 0.1667, 0.4825], ["Si", 0.6667, 0.5, 0.4825], ["Si", 0.8333, 0.8333, 0.4825], ["Si", 0.6667, 1.0, 0.4825], ["Si", 0.8333, 0.3333, 0.4825], ["Si", 0.0, 0.6667, 0.4825], ["Si", 0.0, 0.1667, 0.4825], ["C", 0.1667, 0.6667, 0.4689], ["C", 0.3333, 0.0, 0.4689], ["C", 0.1667, 0.1667, 0.4689], ["C", 0.3333, 0.5, 0.4689], ["C", 0.5, 0.8333, 0.4689], ["C", 0.5, 0.3333, 0.4689], ["C", 0.6667, 0.6667, 0.4689], ["C", 0.8333, 0.0, 0.4689], ["C", 0.6667, 0.1667, 0.4689], ["C", 0.8333, 0.5, 0.4689], ["C", 0.0, 0.8333, 0.4689], ["C", 0.0, 0.3333, 0.4689], ["Si", 0.1667, 0.6667, 0.4282], ["Si", 0.3333, 0.0, 0.4282], ["Si", 0.1667, 0.1667, 0.4282], ["Si", 0.3333, 0.5, 0.4282], ["Si", 0.5, 0.8333, 0.4282], ["Si", 0.5, 0.3333, 0.4282], ["Si", 0.6667, 0.6667, 0.4282], ["Si", 0.8333, 0.0, 0.4282], ["Si", 0.6667, 0.1667, 0.4282], ["Si", 0.8333, 0.5, 0.4282], ["Si", 0.0, 0.8333, 0.4282], ["Si", 0.0, 0.3333, 0.4282], ["C", 1.0, 0.5, 0.4148], ["C", 0.1667, 0.8333, 0.4148], ["C", 0.0, 0.0, 0.4148], ["C", 0.1667, 0.3333, 0.4148], ["C", 0.3333, 0.6667, 0.4148], ["C", 0.3333, 0.1667, 0.4148], ["C", 0.5, 0.5, 0.4148], ["C", 0.6667, 0.8333, 0.4148], ["C", 0.5, 1.0, 0.4148], ["C", 0.6667, 0.3333, 0.4148], ["C", 0.8333, 0.6667, 0.4148], ["C", 0.8333, 0.1667, 0.4148], ["Si", 1.0, 0.5, 0.3739], ["Si", 0.1667, 0.8333, 0.3739], ["Si", 0.0, 0.0, 0.3739], ["Si", 0.1667, 0.3333, 0.3739], ["Si", 0.3333, 0.6667, 0.3739], ["Si", 0.3333, 0.1667, 0.3739], ["Si", 0.5, 0.5, 0.3739], ["Si", 0.6667, 0.8333, 0.3739], ["Si", 0.5, 1.0, 0.3739], ["Si", 0.6667, 0.3333, 0.3739], ["Si", 0.8333, 0.6667, 0.3739], ["Si", 0.8333, 0.1667, 0.3739], ["C", 0.1667, 0.6667, 0.3603], ["C", 0.3333, 0.0, 0.3603], ["C", 0.1667, 0.1667, 0.3603], ["C", 0.3333, 0.5, 0.3603], ["C", 0.5, 0.8333, 0.3603], ["C", 0.5, 0.3333, 0.3603], ["C", 0.6667, 0.6667, 0.3603], ["C", 0.8333, 0.0, 0.3603], ["C", 0.6667, 0.1667, 0.3603], ["C", 0.8333, 0.5, 0.3603], ["C", 0.0, 0.8333, 0.3603], ["C", 0.0, 0.3333, 0.3603], ["H", 0.1667, 0.6667, 0.3372], ["H", 0.3333, 0.0, 0.3372], ["H", 0.1667, 0.1667, 0.3372], ["H", 0.3333, 0.5, 0.3372], ["H", 0.5, 0.8333, 0.3372], ["H", 0.5, 0.3333, 0.3372], ["H", 0.6667, 0.6667, 0.3372], ["H", 0.8333, 0.0, 0.3372], ["H", 0.6667, 0.1667, 0.3372], ["H", 0.8333, 0.5, 0.3372], ["H", 0.0, 0.8333, 0.3372], ["H", 0.0, 0.3333, 0.3372], ["Si", 0.0038, 0.5011, 0.0026], ["Si", 0.1634, 0.8353, 0.0009], ["Si", 0.0004, 0.9981, 0.0002], ["Si", 0.171, 0.3348, 0.0003], ["Si", 0.3308, 0.6671, 0.9982], ["Si", 0.3365, 0.1677, 0.0007], ["Si", 0.4968, 0.4997, 0.0007], ["Si", 0.6718, 0.8397, 0.9971], ["Si", 0.5048, 0.0077, 0.9988], ["Si", 0.6729, 0.3414, 0.0005], ["Si", 0.8328, 0.6635, 0.0007], ["Si", 0.8413, 0.1747, 0.9994], ["C", 0.1699, 0.6719, 0.0136], ["C", 0.3349, 0.0006, 0.0133], ["C", 0.168, 0.1663, 0.0133], ["C", 0.3338, 0.5043, 0.0139], ["C", 0.5016, 0.836, 0.0105], ["C", 0.5021, 0.3354, 0.0137], ["C", 0.6664, 0.669, 0.0117], ["C", 0.8352, 0.0014, 0.0128], ["C", 0.6693, 0.1715, 0.0131], ["C", 0.837, 0.502, 0.0153], ["C", 0.9969, 0.8315, 0.0145], ["C", 0.007, 0.3368, 0.0145], ["Si", 0.1678, 0.668, 0.0543], ["Si", 0.3339, 0.0001, 0.0541], ["Si", 0.1664, 0.1665, 0.0541], ["Si", 0.333, 0.5011, 0.0542], ["Si", 0.5004, 0.8337, 0.053], ["Si", 0.5004, 0.3333, 0.0543], ["Si", 0.6666, 0.6676, 0.0536], ["Si", 0.8334, 0.9997, 0.0536], ["Si", 0.6669, 0.1676, 0.0538], ["Si", 0.8338, 0.5, 0.055], ["Si", 0.9989, 0.8325, 0.0546], ["Si", 0.0015, 0.3335, 0.0545], ["C", 0.1667, 0.5, 0.0678], ["C", 0.3333, 0.8333, 0.0678], ["C", 0.1667, 1.0, 0.0678], ["C", 0.3333, 0.3333, 0.0678], ["C", 0.5, 0.6667, 0.0678], ["C", 0.5, 0.1667, 0.0678], ["C", 0.6667, 0.5, 0.0678], ["C", 0.8333, 0.8333, 0.0678], ["C", 0.6667, 1.0, 0.0678], ["C", 0.8333, 0.3333, 0.0678], ["C", 0.0, 0.6667, 0.0678], ["C", 0.0, 0.1667, 0.0678], ["Si", 0.1667, 0.5, 0.1086], ["Si", 0.3333, 0.8333, 0.1086], ["Si", 0.1667, 1.0, 0.1086], ["Si", 0.3333, 0.3333, 0.1086], ["Si", 0.5, 0.6667, 0.1086], ["Si", 0.5, 0.1667, 0.1086], ["Si", 0.6667, 0.5, 0.1086], ["Si", 0.8333, 0.8333, 0.1086], ["Si", 0.6667, 1.0, 0.1086], ["Si", 0.8333, 0.3333, 0.1086], ["Si", 0.0, 0.6667, 0.1086], ["Si", 0.0, 0.1667, 0.1086], ["C", 0.1667, 0.6667, 0.1222], ["C", 0.3333, 0.0, 0.1222], ["C", 0.1667, 0.1667, 0.1222], ["C", 0.3333, 0.5, 0.1222], ["C", 0.5, 0.8333, 0.1222], ["C", 0.5, 0.3333, 0.1222], ["C", 0.6667, 0.6667, 0.1222], ["C", 0.8333, 0.0, 0.1222], ["C", 0.6667, 0.1667, 0.1222], ["C", 0.8333, 0.5, 0.1222], ["C", 0.0, 0.8333, 0.1222], ["C", 0.0, 0.3333, 0.1222], ["Si", 0.1667, 0.6667, 0.163], ["Si", 0.3333, 0.0, 0.163], ["Si", 0.1667, 0.1667, 0.163], ["Si", 0.3333, 0.5, 0.163], ["Si", 0.5, 0.8333, 0.163], ["Si", 0.5, 0.3333, 0.163], ["Si", 0.6667, 0.6667, 0.163], ["Si", 0.8333, 0.0, 0.163], ["Si", 0.6667, 0.1667, 0.163], ["Si", 0.8333, 0.5, 0.163], ["Si", 0.0, 0.8333, 0.163], ["Si", 0.0, 0.3333, 0.163], ["C", 1.0, 0.5, 0.1764], ["C", 0.1667, 0.8333, 0.1764], ["C", 0.0, 0.0, 0.1764], ["C", 0.1667, 0.3333, 0.1764], ["C", 0.3333, 0.6667, 0.1764], ["C", 0.3333, 0.1667, 0.1764], ["C", 0.5, 0.5, 0.1764], ["C", 0.6667, 0.8333, 0.1764], ["C", 0.5, 1.0, 0.1764], ["C", 0.6667, 0.3333, 0.1764], ["C", 0.8333, 0.6667, 0.1764], ["C", 0.8333, 0.1667, 0.1764], ["Si", 1.0, 0.5, 0.2173], ["Si", 0.1667, 0.8333, 0.2173], ["Si", 0.0, 0.0, 0.2173], ["Si", 0.1667, 0.3333, 0.2173], ["Si", 0.3333, 0.6667, 0.2173], ["Si", 0.3333, 0.1667, 0.2173], ["Si", 0.5, 0.5, 0.2173], ["Si", 0.6667, 0.8333, 0.2173], ["Si", 0.5, 1.0, 0.2173], ["Si", 0.6667, 0.3333, 0.2173], ["Si", 0.8333, 0.6667, 0.2173], ["Si", 0.8333, 0.1667, 0.2173], ["C", 0.1667, 0.6667, 0.2309], ["C", 0.3333, 0.0, 0.2309], ["C", 0.1667, 0.1667, 0.2309], ["C", 0.3333, 0.5, 0.2309], ["C", 0.5, 0.8333, 0.2309], ["C", 0.5, 0.3333, 0.2309], ["C", 0.6667, 0.6667, 0.2309], ["C", 0.8333, 0.0, 0.2309], ["C", 0.6667, 0.1667, 0.2309], ["C", 0.8333, 0.5, 0.2309], ["C", 0.0, 0.8333, 0.2309], ["C", 0.0, 0.3333, 0.2309], ["H", 0.1667, 0.6667, 0.254], ["H", 0.3333, 0.0, 0.254], ["H", 0.1667, 0.1667, 0.254], ["H", 0.3333, 0.5, 0.254], ["H", 0.5, 0.8333, 0.254], ["H", 0.5, 0.3333, 0.254], ["H", 0.6667, 0.6667, 0.254], ["H", 0.8333, 0.0, 0.254], ["H", 0.6667, 0.1667, 0.254], ["H", 0.8333, 0.5, 0.254], ["H", 0.0, 0.8333, 0.254], ["H", 0.0, 0.3333, 0.254], ["B", 0.467, 0.5793, 0.8226], ["O", 0.8694, 0.803, 0.8411], ["O", 0.3159, 0.656, 0.9624], ["O", 0.4862, 0.1674, 0.6671], ["B", 0.9264, 0.5103, 0.7761], ["B", 0.9715, 0.8645, 0.6401], ["O", 0.3298, 0.0022, 0.773], ["O", 0.4454, 0.8178, 0.8867], ["B", 0.8253, 0.0262, 0.8173], ["O", 0.332, 0.2206, 0.8611], ["B", 0.1684, 0.938, 0.8419], ["O", 0.9953, 0.3591, 0.818], ["B", 0.4105, 0.4914, 0.9087], ["O", 0.2129, 0.5778, 0.8258], ["O", 0.0676, 0.2218, 0.7203], ["O", 0.6858, 0.1736, 0.9282], ["O", 0.0624, 0.5773, 0.7233], ["N", 0.8932, 0.5983, 0.6699], ["O", 0.818, 0.0899, 0.7155], ["O", 0.0149, 0.9792, 0.965], ["B", 0.6902, 0.0117, 0.701], ["B", 0.3384, 0.3878, 0.9526], ["B", 0.6894, 0.0615, 0.778], ["B", 0.5518, 0.1138, 0.9393], ["B", 0.3961, 0.0405, 0.6813], ["O", 0.0046, 0.8647, 0.6688], ["O", 0.4693, 0.5036, 0.6251], ["N", 0.7934, 0.0304, 0.9215], ["O", 0.3438, 0.1705, 0.9653], ["O", 0.3478, 0.2205, 0.7894], ["O", 0.4693, 0.4772, 0.9657], ["N", 0.9113, 0.0508, 0.8416], ["N", 0.8577, 0.1712, 0.6286], ["N", 0.0928, 0.9858, 0.8608], ["O", 0.3622, 0.1719, 0.6255], ["B", 0.8118, 0.1207, 0.6578], ["N", 0.3929, 0.4551, 0.8402], ["O", 0.1336, 0.5665, 0.924], ["B", 0.0817, 0.5049, 0.8129], ["O", 0.6814, 0.8477, 0.9615], ["B", 0.7422, 0.5603, 0.6731], ["O", 0.6228, 0.1358, 0.7686], ["O", 0.193, 0.8372, 0.6247], ["N", 0.8325, 0.3591, 0.7814], ["O", 0.4978, 0.2912, 0.725], ["O", 0.466, 0.4578, 0.771], ["B", 0.3092, 0.484, 0.6902], ["O", 0.6169, 0.5497, 0.7289], ["N", 0.6092, 0.6453, 0.8368], ["B", 0.5828, 0.4255, 0.7137], ["O", 0.3708, 0.0448, 0.7098], ["B", 0.7046, 0.8887, 0.9329], ["O", 0.5186, 0.5211, 0.8874], ["O", 0.3001, 0.354, 0.6966], ["O", 0.0168, 0.5076, 0.9683], ["O", 0.3226, 0.9095, 0.6679], ["O", 0.9774, 0.5044, 0.6285], ["B", 0.3273, 0.1054, 0.9386], ["O", 0.3415, 0.6407, 0.6252], ["O", 0.6037, 0.349, 0.7769], ["B", 0.3729, 0.1644, 0.7205], ["N", 0.8639, 0.1938, 0.965], ["B", 0.325, 0.9022, 0.6387], ["O", 0.3923, 0.5641, 0.6682], ["N", 0.472, 0.9822, 0.8474], ["O", 0.2424, 0.155, 0.7266], ["B", 0.5617, 0.1236, 0.8389], ["O", 0.4468, 0.1254, 0.9242], ["B", 0.2957, 0.0755, 0.7927], ["B", 0.7883, 0.0797, 0.8932], ["B", 0.5314, 0.9399, 0.8719], ["O", 0.2058, 0.0061, 0.8152], ["B", 0.9823, 0.6396, 0.7305], ["O", 0.5093, 0.0244, 0.9635], ["N", 0.1413, 0.2486, 0.8611], ["O", 0.6585, 0.7006, 0.7687], ["B", 0.0041, 0.2404, 0.642], ["B", 0.4918, 0.2168, 0.6398], ["N", 0.8014, 0.1228, 0.7998], ["B", 0.8765, 0.2813, 0.8008], ["B", 0.4864, 0.7391, 0.9047], ["N", 0.9541, 0.1955, 0.6719], ["O", 0.0499, 0.5782, 0.7924], ["O", 0.6853, 0.0292, 0.6714], ["O", 0.6938, 0.3786, 0.9653], ["B", 0.5197, 0.5341, 0.859], ["O", 0.2413, 0.5334, 0.7081], ["O", 0.0297, 0.9947, 0.6261], ["B", 0.2668, 0.6029, 0.9351], ["B", 0.3355, 0.8813, 0.8332], ["B", 0.7904, 0.1421, 0.9406], ["O", 0.5638, 0.9175, 0.7148], ["O", 0.8834, 0.5143, 0.9297], ["B", 0.3253, 0.6828, 0.8101], ["B", 0.9859, 0.5515, 0.6566], ["B", 0.5274, 0.8899, 0.7433], ["O", 0.6251, 0.3095, 0.6273], ["O", 0.6758, 0.0271, 0.8738], ["B", 0.1837, 0.1377, 0.8645], ["N", 0.8522, 0.7386, 0.6253], ["O", 0.3888, 0.8391, 0.7521], ["B", 0.4009, 0.5686, 0.6392], ["B", 0.1093, 0.9431, 0.953], ["O", 0.1343, 0.3143, 0.628], ["O", 0.828, 0.6377, 0.9654], ["B", 0.6796, 0.2795, 0.7759], ["O", 0.9133, 0.1999, 0.8823], ["B", 0.5796, 0.5672, 0.7561], ["N", 0.3394, 0.8232, 0.8048], ["N", 0.6373, 0.9205, 0.7661], ["B", 0.7253, 0.7252, 0.6401], ["O", 0.1009, 0.5602, 0.6721], ["O", 0.4569, 0.9662, 0.6249], ["O", 0.1893, 0.016, 0.9288], ["O", 0.3484, 0.3641, 0.9233], ["O", 0.6254, 0.7851, 0.9119], ["B", 0.47, 0.3349, 0.7786], ["B", 0.9879, 0.1841, 0.8608], ["O", 0.6908, 0.6544, 0.6659], ["B", 0.1351, 0.5626, 0.7006], ["O", 0.2112, 0.8416, 0.8484], ["B", 0.3524, 0.8868, 0.777], ["B", 0.9557, 0.9459, 0.8487], ["O", 0.2058, 0.341, 0.965], ["B", 0.9687, 0.7419, 0.6846], ["B", 0.9526, 0.173, 0.7023], ["O", 0.1491, 0.8498, 0.9656], ["O", 0.9042, 0.5917, 0.7555], ["B", 0.2035, 0.2468, 0.7147], ["B", 0.6713, 0.823, 0.7793], ["B", 0.2883, 0.3219, 0.8523], ["B", 0.7395, 0.7638, 0.8296], ["O", 0.4348, 0.657, 0.8033], ["O", 0.746, 0.8705, 0.8073], ["O", 0.6581, 0.7955, 0.628], ["N", 0.3733, 0.6, 0.9145], ["O", 0.6354, 0.2463, 0.8294], ["O", 0.6496, 0.4394, 0.6881], ["B", 0.7972, 0.5074, 0.9531], ["O", 0.9848, 0.7483, 0.7138], ["B", 0.0107, 0.5296, 0.9399]]}, "definitions": "The barrier for holes is the channel's valence edge less the insulator's, and that for electrons is the insulator's conduction edge less the channel's. By our own rule, the glass's valence edge passes over one filled level for every 20 anions, which in oxides usually puts it 0.2 to 0.7 eV under the highest, and with nitrogen can put it further. Its conduction edge passes over up to as many empty levels that are spread over fewer than ten atoms.", "run_times": ["r²SCAN and HSE06 on the channel's crystal (8 atoms): 8 s on 16 vCPUs (Intel Xeon).", "melt, quench and vibrations of the glass with PET-MAD, 6 runs (137 atoms): 1,628 to 3,449 s each on 4 vCPUs (AMD EPYC, Intel Xeon).", "r²SCAN relaxation of the glass in the DFT code, 6 runs (137 atoms): 357 to 791 s each on 16 vCPUs (AMD EPYC, Intel Xeon).", "levels of the glass in the DFT code, once with HSE06 and twice with dielectric-dependent PBE0, 6 runs (137 atoms): 206 to 301 s each on 16 vCPUs (AMD EPYC).", "melt and quench of the insulator on the channel with PET-MAD, 10 runs (309 atoms): 656 to 1,966 s each on 16 vCPUs (AMD EPYC, Intel Xeon).", "r²SCAN relaxation of the stack in the DFT code, 10 runs (405 atoms): 210 to 506 s each on 16 vCPUs (Intel Xeon)."]}